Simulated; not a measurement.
{"formula": "PbEu(OH)2Br2", "space_group": "Cm", "property": "band gap", "method": {"name": "HSE06, without phonons or spin–orbit coupling", "program": "our DFT code", "known_error": "In our tests on three rock-salt chalcogenides of divalent europium, HSE06's gap was 1 to 1.5 eV narrower than the measured one, and we have no test on its other compounds."}, "notes": ["The least direct gap is taken within one spin.", "With divalent europium this gap depends on the code: VASP's is usually about 0.3 eV narrower than our DFT code's.", "Spin–orbit coupling, which is left out, may narrow this gap.", "In our tests on 186 insulators with lead, it took 0.3 eV off the gap in the median, and up to 1.4.", "HSE06's band edges were sought on its k-mesh, at points where the ground state's bands lie at or near their edges, and where its own levels pointed to a narrower gap. So a place that symmetry doesn't fix is usually taken from those bands, and is only rough.", "HSE06 with spin–orbit coupling isn't set up here for magnets.", "Coordinates of k are in the reciprocal axes of the conventional cell.", "The remaining notes are on the crystal's structure and ground state.", "r²SCAN can make the volume of a compound of divalent Eu 5% too small.", "r²SCAN puts europium's filled 4f states too high, so the real gap may be much wider than r²SCAN's.", "r²SCAN can choose the wrong magnetic order, or give one to a crystal that really has none."], "caution": "The crystal's structure or ground state is in some doubt; see the notes after the results.", "structure": {"cell": {"a": 11.528, "b": 4.058, "c": 7.467, "beta": 118.53}, "sites": [["Pb", "2a", 0, 0, 0], ["Eu", "2a", 0.3469, 0, 0.4918], ["O", "2a", 0.3797, 0, 0.8469], ["O", "2a", 0.9731, 0, 0.6672], ["H", "2a", 0.0547, 0, 0.6601], ["H", "2a", 0.3071, 0, 0.8773], ["Br", "2a", 0.6197, 0, 0.4571], ["Br", "2a", 0.7632, 0, 0.1065]], "relaxed_in": "r²SCAN", "starting_structure": "a calculated one from the Open Quantum Materials Database"}, "values": {"band_gap_eV": 1.72, "gap_type": "indirect", "valence_top_at": "near k = (1.01, 0.28, −0.48)", "conduction_bottom_at": "near k = (0.96, 0, −0.29)", "least_direct_gap_eV": 1.79, "least_direct_gap_at": "near k = (0.96, 0, −0.29)", "band_gap_with_spin_orbit_eV": null}, "ground_state": {"method": "r²SCAN", "program": "our DFT code", "energy_above_hull_meV_per_atom": 0, "band_gap_eV": 0.11, "band_gap_with_spin_orbit_eV": 0.0, "magnetic_order": "ferromagnetic", "kind_of_order_is_decided_in_this_method": false}, "notes_on_the_results": {"notes": ["Both edges belong to the majority spin.", "The remaining notes are on the crystal's structure and ground state.", "Going by its formulas, the lowest mixture of competing phases holds more trivalent Eu than the crystal does. r²SCAN binds that ion too weakly, and so puts the crystal too low against that mixture.", "The magnetic order is undecided, since the lowest states are too close to rank with confidence."]}, "run_times": {"this_property": ["Our DFT code, HSE06 single point with band energies (8 atoms, 45 k-points, bands at 7 k-points, spin-polarised): 22 s on 16 vCPUs (AMD EPYC)."]}}